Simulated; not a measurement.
{"formula": "PbCdGeO5", "space_group": "C2/c", "property": "relaxed structure and formation energy", "method": {"name": "r²SCAN", "program": "dft", "known_error": "On oxides and halides in our tests, it missed measured formation enthalpies by 0.07 eV per atom and volumes by 1% on average. Its competing phases and elements may have used any of our builds. Put on one zero, their energies agreed within 0.13 meV per atom in nine of ten, but about one magnetic run in fifty ended in another state."}, "notes": ["A learned potential took the relaxation's first steps, and DFT finished it. No distortion of lower symmetry was looked for, except any that an order of spins or orbitals brings, so the crystal may be unstable against one.", "The values with spin–orbit coupling rest on a further run, with no atom moved. All the others leave it out. In our tests on four compounds of Pb, formation energies lay 0.12 eV per atom below measured enthalpies on average without the coupling, and 0.03 below with it.", "The hull is built from a list of measured and predicted phases of these elements, in the same method. Most of those were relaxed by a learned potential and then loosely by DFT, which in a few left the potential's cell as it was.", "Without spin–orbit coupling, which lowers free atoms of Tl, Pb, Bi and Po, the cohesive energy is too high.", "A label such as O1 counts that element's sites, in the structure's order.", "The formation energy is relative to fcc Pb, hcp Cd, diamond Ge and O₂ molecules.", "Our list of phases has no other structure of this formula, so none was compared.", "The gap of an oxide of Zn, Cd, In or tetravalent Sn in r²SCAN is often half the real one."], "structure": {"cell": {"a": 6.891, "b": 9.118, "c": 7.487, "beta": 113.32}, "sites": [["Pb", "4a", 0, 0, 0], ["Cd", "4e", 0, 0.34, 0.25], ["Ge", "4e", 0, 0.6783, 0.25], ["O", "4e", 0, 0.1012, 0.25], ["O", "8f", 0.1282, 0.211, 0.6381], ["O", "8f", 0.166, 0.4466, 0.9229]], "relaxed_in": "r²SCAN", "before_relaxation": {"source": "a calculated one from the Alexandria database", "space_group": "C2/c", "cell": {"a": 7.071, "b": 9.206, "c": 7.664, "beta": 113.97}, "sites": [["Pb", "4a", 0, 0, 0], ["Cd", "4e", 0, 0.339, 0.25], ["Ge", "4e", 0, 0.6777, 0.25], ["O", "4e", 0, 0.1009, 0.25], ["O", "8f", 0.1237, 0.2129, 0.6359], ["O", "8f", 0.1672, 0.4492, 0.919]]}}, "values": {"formation_energy_eV_per_atom": -1.368, "energy_above_hull_meV_per_atom": 27, "cohesive_energy_eV_per_atom": 4.11, "band_gap_eV": 1.32, "gap_is_direct": true, "least_direct_gap_eV": 1.32, "density_g_per_cm3": 7.26, "volume_Å3_per_atom": 13.5, "magnetic_order": "none", "formation_energy_with_spin_orbit_eV_per_atom": -1.334, "band_gap_with_spin_orbit_eV": 1.33, "least_direct_gap_with_spin_orbit_eV": 1.34, "dimensions_of_bonding": 3, "is_polar": false, "nearest_neighbours_Å": {"Ge–O": 1.76, "Pb–O": 2.09, "Cd–O": 2.18}, "neighbours": {"Pb": "6 O (2 at 2.09, 2 at 2.19 and 2 at 2.20 Å) [PbO₆ octahedron, angles 83 to 97°]", "Cd": "7 O (5 at 2.18 to 2.40 and 2 at 2.93 Å) [2 more O at 3.24 Å]", "Ge": "4 O at 1.76 Å [GeO₄ tetrahedron, angles 100 to 115°]", "O1": "2 Pb at 2.09 Å and 1 Cd at 2.18 Å", "O2": "1 Ge at 1.76 Å, 1 Pb at 2.20 Å and 2 Cd at 2.40 and 2.93 Å", "O3": "1 Ge at 1.76 Å, 1 Pb at 2.19 Å and 1 Cd at 2.37 Å"}, "shortest_distances_of_other_pairs_Å": {"Cd–Ge": 3.08, "Pb–Ge": 3.48, "Pb–Cd": 3.52, "Pb–Pb": 3.74}, "lowest_mixture_of_other_formulas": [{"formula": "PbGeO4", "space_group": "Pbcn", "share_of_atoms": 0.5, "formation_energy_eV_per_atom": -1.407, "structure_is_by_analogy": true}, {"formula": "Cd2GeO4", "space_group": "Pnma", "share_of_atoms": 0.292, "formation_energy_eV_per_atom": -1.568, "structure_is_from": "the Materials Project"}, {"formula": "PbCdO3", "space_group": "R-3", "share_of_atoms": 0.208, "formation_energy_eV_per_atom": -1.124, "structure_is_by_analogy": true}], "energy_above_that_mixture_meV_per_atom": 27}, "notes_on_the_results": {"notes": ["Through its 6 O, Pb shares edges with 4 Cd, and corners with 2 Pb (Pb–O–Pb 128°) and 4 Ge. Through its 7 O, Cd shares edges with 4 Pb, 2 Cd and 1 Ge, and corners with 4 Ge. Through its 4 O, Ge shares an edge with 1 Cd, and corners with 4 Pb and 4 Cd.", "No moments survive from a start with parallel spins.", "The band gap is direct, at Γ. The valence bands are as high at the zone-boundary point k = (0.5, 0.5, 0), to within 0.01 eV. Here k is in the reciprocal axes of the conventional cell."]}, "run_times": {"relaxation_and_ground_state": ["The learned potential PET-MAD, first guess at the structure, which DFT may not use (16 atoms): 8 s on 4 vCPUs (AMD EPYC).", "r²SCAN single point, 2 runs (16 atoms): 9 s (30 k-points) and 22 s (45 k-points, spin-polarised) on 4 vCPUs (Intel Xeon).", "r²SCAN single point (16 atoms, 175 k-points): 9 s on 16 vCPUs (Intel Xeon).", "r²SCAN relaxation (16 atoms, 45 k-points, 6 steps): 16 s on 16 vCPUs (Intel Xeon).", "r²SCAN single point with band energies (16 atoms, 45 k-points, bands at 118 k-points): 13 s on 16 vCPUs (Intel Xeon).", "r²SCAN single point with band energies (16 atoms, 45 k-points, bands at 30 k-points): 17 s on 4 vCPUs (Intel Xeon).", "r²SCAN+SOC single point with band energies (16 atoms, 30 k-points, bands at 11 k-points): 15 s on 16 vCPUs (Intel Xeon).", "Together these used 18 vCPU-minutes."]}}